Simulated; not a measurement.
{"formula": "Cs2Cu2US4", "space_group": "C2/m", "property": "orbital make-up of the electronic states", "method": {"name": "r²SCAN+rVV10, with Löwdin's projections of the states", "program": "our DFT code", "known_error": "In our tests on 61 crystals, our DFT code and VASP agreed within 0.05 eV on a centre and 1 point on a share nine times in ten, but another choice of orbitals often changes a share by 10 to 60% of itself, and typically moves a centre by 0.1 eV, or by 0.3 for an early metal's d and 0.7 for a metal's p."}, "notes": ["Our DFT code projects the states on free atoms' orbitals, made orthogonal by Löwdin's method, and our own script averages over energy, so counts and shares are approximate.", "A shell's centre is the mean energy of the middle 80% of its filled states, over all its element's atoms, and its marks are the means around their 10% and 90% points. Its count includes its share of the bonds, so a formally empty shell has one too.", "Energies are from the valence-band top, and states are counted down to −12 eV, or −17 for Cs 5p, U 6d and S 3p. A shell may have gaps between its marks, so its centre is a mean and needn't be a level. Weight in a distant band can pull a mark far out, and the centre too.", "In reality the 5f states of U are much changed by spin–orbit coupling and by correlation, which are left out, so their figures are only a rough guide.", "The shares of the highest filled and the lowest empty state are means over any states that are degenerate with them. Those within 0.3 eV can differ, since a flatter band nearby can outweigh that state.", "The rest of the states lies in shells that aren't named, such as most elements' outer s, or in no orbital, as between the atoms. Most metals' empty p shells aren't projected on, so their neighbours' counts and shares take in part of that weight.", "The empty d shell of Cs isn't projected on, so the other atoms' shares take in part of that weight.", "The d shell of U is wide enough to take in part of the neighbours' states, so its weight in the filled states can be too high.", "These states are calculated without spin–orbit coupling, which would split Cs 5p.", "The remaining notes are on the crystal's structure and ground state.", "A partly filled 5f shell has several states in r²SCAN, and a calculation can end in one that is up to 0.1 eV per atom above the lowest, with another gap and another ranking of the magnetic orders.", "The ground state's moments on uranium are the spins alone, without the orbital moments that spin–orbit coupling brings. The real moments on uranium, and their order, may be quite different, or they may vanish.", "r²SCAN puts the filled 5f levels of uranium too high and the empty ones too low, so the real gap may be much wider than r²SCAN's.", "With spin–orbit coupling a gap in r²SCAN+rVV10 is usually too narrow, so it needn't be nearer the real one than the gap without.", "r²SCAN+rVV10 can choose the wrong magnetic order, or give one to a crystal that really has none."], "caution": "The crystal's structure or ground state is in some doubt; see the notes after the results.", "structure": {"cell": {"a": 14.463, "b": 4.004, "c": 8.055, "beta": 108.22}, "sites": [["Cs", "4i", 0.1404, 0, 0.5599], ["Cu", "4i", 0.3214, 0, 0.0186], ["U", "2a", 0, 0, 0], ["S", "4i", 0.1946, 0, 0.1484], ["S", "4i", 0.4767, 0, 0.2178]], "relaxed_in": "r²SCAN+rVV10", "starting_structure": "a calculated one from the Alexandria database"}, "values": {"filled_shells": {"Cs 5p": {"electrons_per_atom": 5.9, "centre_eV": -9.7, "lower_mark_eV": -10.3, "upper_mark_eV": -9.1}, "Cu 3d": {"electrons_per_atom": 9.7, "centre_eV": -2.54, "lower_mark_eV": -4.3, "upper_mark_eV": -1.3}, "U 6d": {"electrons_per_atom": 2.5, "centre_eV": null, "lower_mark_eV": null, "upper_mark_eV": -1.9}, "U 5f": {"electrons_per_atom": 2.9, "centre_eV": -0.98, "lower_mark_eV": -3.3, "upper_mark_eV": -0.3}, "S 3p": {"electrons_per_atom": 4.8, "centre_eV": -3.73, "lower_mark_eV": -5.4, "upper_mark_eV": -1.5}}, "shares_within_0.3_eV_of_the_valence_band_top_percent": {"U 5f": 80, "S 3p": 11, "U 6d": 4, "Cu 3d": 2, "the rest": 2}, "shares_within_0.3_eV_of_the_conduction_band_bottom_percent": {"U 5f": 79, "S 3p": 11, "Cu 3d": 3, "U 6d": 1, "the rest": 5}, "shares_of_the_highest_filled_state_percent": {"U 5f": 84, "S 3p": 14, "Cu 3d": 1, "the rest": 1}, "shares_of_the_lowest_empty_state_percent": {"U 5f": 79, "S 3p": 10, "Cu 3d": 4, "U 6d": 1, "the rest": 6}}, "ground_state": {"method": "r²SCAN+rVV10", "program": "our DFT code", "energy_above_hull_meV_per_atom": 0, "magnetic_order": "antiferromagnetic", "kind_of_order_is_decided_in_this_method": false}, "notes_on_the_results": {"notes": ["Part of U 6d lies far down, among the s bands, which pull its lower mark down to −13.5 eV, and can pull its centre too, which comes out at −5.42 eV, so neither is given as a value.", "The highest energy at which Cs 5p holds most of the states is −9.15 eV, and the next band begins 3.00 eV above that.", "The remaining notes are on the crystal's structure and ground state.", "The magnetic order is undecided, since the lowest states are too close to rank with confidence.", "The gap depends on the order: in r²SCAN+rVV10 and on the same k-points, another state, with a net moment of 2.0 μB per formula unit, has a gap that is 0.08 eV narrower."]}, "run_times": {"this_property": ["Our DFT code, r²SCAN+rVV10 single point with density of states (18 atoms, 84 k-points, 392-point k-mesh for the density of states, spin-polarised): 2.4 min on 16 vCPUs (AMD EPYC)."]}}